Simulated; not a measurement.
{"formula": "Sc3AgGa", "space_group": "Cmcm", "property": "electric field gradients and quadrupole couplings", "method": {"name": "r²SCAN", "program": "dft", "known_error": "In our tests on 74 crystals, none a known magnet or with a U, 83 quadrupole couplings lay typically 10% from the measured ones, but small ones can be far off, and in four salts with nearly degenerate d orbitals Fe's Mössbauer splittings were mostly 1.6 to 3 times too large."}, "notes": ["The gradients are for atoms at rest. Vzz is the tensor's principal value of largest size. A coupling is the size of eQVzz/h, for the isotope's tabulated quadrupole moment Q (Stone, IAEA, INDC(NDS)-0833, 2021). A site's number counts its element's sites in the structure's order.", "The gradients are those of the magnetic state, whose order, uneven filling of the orbitals or slight distortion can give a site a gradient or an asymmetry that the structure's symmetry forbids. Where it makes a site's atoms differ, the largest is given. An NQR line leaves out the hyperfine field of that order, which would split it.", "The remaining notes are on the crystal's structure and ground state.", "r²SCAN can give a metal moments that are too large, or that the real one lacks, and can choose the wrong order."], "caution": "Some of these results are doubtful; see the notes after them.", "structure": {"cell": {"a": 4.803, "b": 17.84, "c": 4.804}, "sites": [["Sc", "4c", 0, 0.0601, 0.25], ["Sc", "4c", 0, 0.2495, 0.25], ["Sc", "4c", 0, 0.4383, 0.25], ["Ag", "4c", 0, 0.6524, 0.25], ["Ga", "4c", 0, 0.8457, 0.25]], "relaxed_in": "r²SCAN", "starting_structure": "a calculated one from the Alexandria database"}, "values": {"sites": {"Sc1": {"Vzz_1e21_V_per_m2": 0.88, "asymmetry": 0.55, "isotope": "45Sc", "quadrupole_coupling_size_MHz": 4.67, "highest_NQR_line_MHz": 0.969}, "Sc2": {"Vzz_1e21_V_per_m2": -0.39, "asymmetry": 0.22, "isotope": "45Sc", "quadrupole_coupling_size_MHz": 2.07, "highest_NQR_line_MHz": 0.442}, "Sc3": {"Vzz_1e21_V_per_m2": -0.42, "asymmetry": 0.55, "isotope": "45Sc", "quadrupole_coupling_size_MHz": 2.23, "highest_NQR_line_MHz": 0.462}, "Ag": {"Vzz_1e21_V_per_m2": -3.15, "asymmetry": 0.03}, "Ga": {"Vzz_1e21_V_per_m2": -0.2, "asymmetry": 0.73, "Vzz_axis": "along a", "isotope": "69Ga", "quadrupole_coupling_size_MHz": 0.838, "highest_NQR_line_MHz": 0.455}}}, "ground_state": {"method": "r²SCAN", "program": "dft", "energy_above_hull_meV_per_atom": 48, "magnetic_order": "ferromagnetic", "kind_of_order_is_decided_in_this_method": false}, "notes_on_the_results": {"notes": ["By Löwdin's projections, Ga's p orbital along the axis of Vzz holds 1.03 electrons, and the two across it 1.03 each on average. These counts move charge from anions to cations, so they compare only between sites with like neighbours, and to about 0.03 electron. In our tests an imbalance of under 0.2 electron followed the gradient poorly.", "At Sc1, Sc2, Sc3 and Ag, a coarser mesh of k-points may change the gradient by up to a quarter, or by 0.04 × 10²¹ V/m² where it is small.", "The remaining notes are on the crystal's structure and ground state.", "The magnetic order is undecided, since the lowest states are too close to rank with confidence."]}, "run_times": {"this_property": ["r²SCAN single point with electric field gradients, 2 runs (10 atoms, spin-polarised): 47 s (1,080 k-points) and 2.1 min (1,944 k-points) on 16 vCPUs (AMD EPYC).", "r²SCAN single point (10 atoms, 400 k-points, spin-polarised): 33 s on 16 vCPUs (AMD EPYC).", "Together these used 54 vCPU-minutes."]}}